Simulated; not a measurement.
{"formula": "C10H28Co2N2O18", "space_group": "P-1", "property": "relaxed structure and formation energy", "method": {"name": "r²SCAN+U+rVV10 (U = 2.3 eV on Co)", "program": "dft", "known_error": "On molecular and organic crystals with hydrogen in our tests, none with a Hubbard U, it put 14 formation energies 0.1 eV per atom below their measured enthalpies, and made volumes 5% too small, on average. Its competing phases and elements may have used one too. Put on one zero, their energies agreed within 0.13 meV per atom in nine of ten, but about one magnetic run in fifty ended in another state."}, "notes": ["The hull is built from a list of measured and predicted phases of these elements, in the same method. Most of those were relaxed by a learned potential and then loosely by DFT, which in a few left the potential's cell as it was.", "The formula unit of a net moment is CoC₅O₉NH₁₄.", "The energies of the metals with a U, and of O₂, F₂ and Cl₂, each have a shift that is fitted to measured formation enthalpies.", "The formation energy leaves out zero-point energy, which matters with so much hydrogen.", "An organic compound can lie far above the hull and still keep, since its bonds change only over high barriers.", "The groups are judged by their atoms' distances, and leave out bonds to metals.", "A label such as H1 counts that element's sites, in the structure's order.", "The formation energy is relative to N₂ molecules, H₂ molecules, Co's fitted energy, graphite and O₂'s fitted energy.", "Our list of phases has no other structure of this formula, so none was compared.", "In our tests on oxides, the gap in r²SCAN with a U missed measured ones by 0.5 eV on average, and was about as often too wide as too narrow.", "r²SCAN+U+rVV10 can choose the wrong magnetic order, or give one to a crystal that really has none."], "caution": "Some of these results are doubtful; see the notes after them.", "structure": {"cell": {"a": 7.059, "b": 8.263, "c": 8.633, "alpha": 88.79, "beta": 94.66, "gamma": 108.99}, "sites": [["N", "2i", 0.05, 0.1906, 0.1373], ["H", "2i", 0.0414, 0.0126, 0.708], ["H", "2i", 0.0381, 0.1628, 0.8995], ["H", "2i", 0.077, 0.3936, 0.6273], ["H", "2i", 0.1415, 0.4438, 0.2147], ["H", "2i", 0.1555, 0.4193, 0.0145], ["H", "2i", 0.2246, 0.067, 0.273], ["H", "2i", 0.2285, 0.0957, 0.0038], ["H", "2i", 0.2491, 0.4245, 0.7621], ["H", "2i", 0.2674, 0.8021, 0.0589], ["H", "2i", 0.2949, 0.6929, 0.3863], ["H", "2i", 0.3711, 0.0306, 0.581], ["H", "2i", 0.4078, 0.7137, 0.1505], ["H", "2i", 0.4937, 0.6913, 0.4731], ["H", "2i", 0.5042, 0.0366, 0.7366], ["Co", "2i", 0.2544, 0.7158, 0.6927], ["C", "2i", 0.0722, 0.0914, -0.0006], ["C", "2i", 0.0902, 0.1012, 0.2842], ["C", "2i", 0.1146, 0.2027, 0.4336], ["C", "2i", 0.1891, 0.3729, 0.1294], ["C", "2i", 0.4144, 0.4055, 0.1589], ["O", "2i", 0.0053, 0.7159, 0.5466], ["O", "2i", 0.1264, 0.4536, 0.7276], ["O", "2i", 0.1467, 0.805, 0.8745], ["O", "2i", 0.2463, 0.1909, 0.5347], ["O", "2i", 0.337, 0.7976, 0.1615], ["O", "2i", 0.3479, 0.6467, 0.478], ["O", "2i", 0.4304, 0.9612, 0.6488], ["O", "2i", 0.4802, 0.2819, 0.1752], ["O", "2i", 0.4813, 0.4387, 0.833]], "relaxed_in": "r²SCAN+U+rVV10 (U = 2.3 eV on Co)", "before_relaxation": {"source": "a measured one from the Crystallography Open Database", "space_group": "P-1", "cell": {"a": 7.111, "b": 8.397, "c": 8.77, "alpha": 90.17, "beta": 94.4, "gamma": 108.14}, "sites": [["N", "2i", 0.0506, 0.1887, 0.1379], ["H", "2i", 0.0266, 0.0026, 0.7116], ["H", "2i", 0.0476, 0.1449, 0.9062], ["H", "2i", 0.081, 0.41, 0.6442], ["H", "2i", 0.1482, 0.4356, 0.2072], ["H", "2i", 0.1645, 0.4089, 0.0293], ["H", "2i", 0.2074, 0.0698, 0.2759], ["H", "2i", 0.2101, 0.0836, 0.0049], ["H", "2i", 0.235, 0.437, 0.757], ["H", "2i", 0.287, 0.808, 0.0768], ["H", "2i", 0.301, 0.672, 0.408], ["H", "2i", 0.365, 0.021, 0.592], ["H", "2i", 0.403, 0.725, 0.156], ["H", "2i", 0.4839, 0.686, 0.481], ["H", "2i", 0.488, 0.02, 0.7221], ["Co", "2i", 0.2563, 0.7191, 0.6958], ["C", "2i", 0.0726, 0.0887, 0.0012], ["C", "2i", 0.0856, 0.102, 0.2829], ["C", "2i", 0.1077, 0.2034, 0.4307], ["C", "2i", 0.1879, 0.3665, 0.1319], ["C", "2i", 0.4122, 0.3974, 0.1625], ["O", "2i", 0.0094, 0.7133, 0.5502], ["O", "2i", 0.1319, 0.462, 0.7271], ["O", "2i", 0.1445, 0.8013, 0.876], ["O", "2i", 0.2352, 0.1892, 0.5305], ["O", "2i", 0.344, 0.7987, 0.1622], ["O", "2i", 0.3591, 0.6476, 0.4887], ["O", "2i", 0.4148, 0.962, 0.6492], ["O", "2i", 0.477, 0.2759, 0.178], ["O", "2i", 0.4882, 0.4505, 0.8287]]}}, "values": {"formation_energy_eV_per_atom": -0.779, "energy_above_hull_meV_per_atom": 164, "band_gap_eV": 3.85, "gap_is_direct": true, "least_direct_gap_eV": 3.85, "density_g_per_cm3": 2.04, "volume_Å3_per_atom": 7.91, "magnetic_order": "antiferromagnetic", "kind_of_order_is_decided_in_this_method": false, "net_moment_μB_per_formula_unit": 0.0, "covalent_groups_of_non_metals_per_formula_unit": {"C10H12N2O10": 1, "H2O": 8}, "dimensions_of_bonding": 1, "is_polar": false, "nearest_neighbours_Å": {"H–O": 0.97, "H–C": 1.09, "C–O": 1.25, "N–O": 1.4, "Co–O": 2.05}, "neighbours": {"N": "1 O at 1.40 Å and 3 C at 1.51 Å", "H1, H2, H4, H5, H6 and H7": "1 C at 1.09 Å", "H3, H8, H9, H12 and H14": "1 O at 0.98 to 0.99 Å, facing 1 O at 1.67 to 1.75 Å (O–H···O 162 to 178°)", "H10": "1 O at 0.97 Å, facing 1 O at 2.11 Å (O–H···O 149°)", "H11 and H13": "1 O at 0.97 to 0.98 Å, facing 1 O at 1.78 to 1.84 Å (O–H···O 156 to 170°)", "Co": "6 O at 2.05 to 2.16 Å [CoO₆ octahedron, angles 81 to 99°]", "C1, C2 and C4": "2 H at 1.09 Å (108 to 111° apart), 1 N at 1.51 Å and 1 C at 1.52 to 1.53 Å (N–C–C 111 to 118°)", "C3 and C5": "2 O at 1.25 to 1.26 Å (124 to 126° apart) and 1 C at 1.52 to 1.53 Å", "O1 and O8": "1 C at 1.25 to 1.26 Å and 1 Co at 2.08 to 2.11 Å (C–O–Co 126 to 127°)", "O2, O6 and O7": "2 H at 0.97 to 0.99 Å (104 to 106° apart) and 1 Co at 2.05 to 2.16 Å", "O3": "1 N at 1.40 Å and 1 Co at 2.05 Å (N–O–Co 120°)", "O4 and O9": "1 C at 1.25 to 1.26 Å", "O5": "2 H at 0.98 and 0.99 Å (105° apart)"}, "lowest_mixture_of_other_formulas": [{"formula": "H2O", "space_group": "R-3", "share_of_atoms": 0.45, "formation_energy_eV_per_atom": -1.085, "structure_is_from": "the Materials Project"}, {"formula": "(NH4)2CO3·H2O", "space_group": "Pnma", "share_of_atoms": 0.283, "formation_energy_eV_per_atom": -0.868, "structure_is_from": "OQMD"}, {"formula": "CoCO3", "space_group": "R-3c", "share_of_atoms": 0.139, "formation_energy_eV_per_atom": -1.506, "structure_is_from": "the Materials Project"}, {"formula": "C", "share_of_atoms": 0.122}, {"formula": "Co", "share_of_atoms": 0.006}], "energy_above_that_mixture_meV_per_atom": 164}, "measured": ["Measured at 173 K: a = 7.111 Å, b = 8.397 Å, c = 8.770 Å, α = 90.17°, β = 94.40° and γ = 108.14° (Yang et al., Dalton transactions, 2017; COD 7041418). The relaxed volume is 4.3% smaller. In the measured cell, the relaxed fractional coordinates put every atom but H within 0.12 Å of its measured place, and every H within 0.27 Å. A measured place of H is often rough, above all where it was found with X-rays, which hardly see H and put it too near the atom that it is bonded to."], "notes_on_the_results": {"notes": ["DFT reaches this structure both by itself and after a learned potential has taken the relaxation's first steps. No distortion of lower symmetry was looked for, except any that an order of spins or orbitals brings, so the crystal may be unstable against one.", "The lowest orders that were compared lie within 1 meV per magnetic atom of each other, so in this method the crystal would order only below about 10 K, if at all, unless other pairs of spins couple more strongly.", "The strongest bonds, judged by their lengths, form chains and separate H₂O groups, and the shortest contact between those is H–O at 1.67 Å. Between atoms other than H it is O–O at 2.63 Å.", "The lowest calculated mixture of competing phases rests on the fitted energy of Co, with which that metal's compounds are usually off by 0.1 eV for each of its atoms, and seldom by over 0.3. Alloys and other metal-rich compounds of Co are left out in r²SCAN+U+rVV10, and one of them might lower the mixture.", "The magnetic order is undecided, since the lowest states are too close to rank with confidence.", "Occupations of the d shells' natural orbitals, out of 1 for each spin, with U = 2.3 eV on Co: Co, majority 1.00 × 4, 0.99 and minority 0.99 × 2, 0.12, 0.10, 0.04.", "The electrons with a U may settle in several states, and this is the lowest that a search found in this cell.", "The band gap is direct, at the zone-boundary point k = (−0.5, 0.5, 0.5). The valence bands are as high at the zone-boundary point k = (0, 0.5, −0.5), to within 0.01 eV. Here k is in the reciprocal axes of the conventional cell."]}, "run_times": {"relaxation_and_ground_state": ["The learned potential PET-OMat, first guess at the structure, which DFT may not use (60 atoms): 28 s on 4 vCPUs (Intel Xeon).", "r²SCAN+U+rVV10 single point, 29 runs: from 11 s (60 atoms, 24 k-points, light settings) to 2.2 min (120 atoms, 12 k-points, spin-polarised, light settings) on 16 vCPUs (AMD EPYC), summing to 23 min.", "r²SCAN+U+rVV10 search for the lowest filling of the orbitals, 3 runs (60 atoms, 8 k-points, spin-polarised, light settings): 2.7 to 6.5 min each on 16 vCPUs (AMD EPYC), summing to 14 min.", "r²SCAN+U+rVV10 relaxation, 4 runs (60 atoms, spin-polarised): from 77 s (18 k-points, 11 steps) to 5.2 min (90 k-points, 2 steps) on 16 vCPUs (AMD EPYC), summing to 13 min.", "r²SCAN+U+rVV10 single point with band energies, 2 runs (60 atoms, 90 k-points, spin-polarised): 1.9 min (bands at 54 k-points) and 3.0 min (bands at 108 k-points) on 16 vCPUs (AMD EPYC).", "Together these used 14 vCPU-hours."]}}